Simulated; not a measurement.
{"material": "amorphous Ba₀.₅P₀.₅O₁.₅N₀.₁₇ on GaN", "family": "amorphous insulators on GaN and silicon carbide", "design": {"channel": "GaN", "host": "Ba", "guest": "P", "share": 0.5, "nitrogen": 0.1}, "what": "band alignment of amorphous Ba₀.₅P₀.₅O₁.₅N₀.₁₇ on GaN(0001)", "method": "The line-up is the mean of 10 stacks in r²SCAN, and the insulator's edges are the median of 4 vibrating cells in dielectric-dependent PBE0. All were quenched with the learned potential PET-MAD. The channel's edges are HSE06's, with spin–orbit coupling. The code is our DFT code, but for the channel's lattice and spin–orbit shift and the permittivity, which are VASP's. The interfaces are abrupt, with no interlayer. A stack has a gap if r²SCAN gives it over 0.3 eV at its one k-point. The others are averaged in, and the barriers are unsound if they are the majority. The optical permittivity is from r²SCAN in VASP.", "check_against_measurements": {"summary": "Barriers for holes were compared with 18 photoemission values from three groups, mostly of simple oxides on GaN. A change of insulator within one group's values was 0.63 eV off, against 1.03 eV for predicting no change, but among the metal oxides alone it was hardly better than predicting no change. Barriers for electrons failed the same check (1.6 eV off, no better than no change), and oxynitrides, the interface's own dipole and the other properties are unchecked.", "properties": {"barrier for holes": {"bar": "missed, with an error in a change of 0.63 eV, where 0.5 was allowed and predicting no change gives 1.03", "least_change_taken_as_resolved": "0.65 eV"}}, "failed": {"barrier for electrons": "an error in a change of 1.63 eV, against a bar of 0.50 and 1.60 for predicting no change"}}, "known_limit": "Against 12 measured cases on GaN and SiC, ten of this method's conduction edges were within about 0.8 eV, as often high as low. MgO's was about 3 eV too low, and that of an oxide of Al and Ti 1.5 eV too high. So a change in the barrier for electrons between insulators was no better than predicting none.", "caveats": ["By our own rule, a cell is partly crystallised if its cations' strongest Bragg peak is over half a perfect crystal's. Glassy ones have 0.15 to 0.4 of it, and some lie between.", "The hybrid's gaps of these glasses can miss those of real films by about 2 eV either way. Silica's is 9.9 eV against a measured 8.9 (Afanas'ev and Stesmans, 2000), and MgO's barriers on GaN are 2.3 eV for holes and 0.1 for electrons, against a measured 1.2 and 2.8 (Supardan and colleagues, 2019)."], "percent_of_stacks_with_a_gap": 60.0, "channel_gap_ev": 3.154, "values": {"electron_barrier_ev": 3.318, "hole_barrier_ev": 0.492, "insulator_gap_ev": 6.965, "density_g_cm3": 3.978, "optical_permittivity": 2.706}, "standard_errors_of_sampling": {"electron_barrier_ev": 0.222, "hole_barrier_ev": 0.272, "insulator_gap_ev": 0.13, "density_g_cm3": 0.048, "optical_permittivity": 0.038}, "partly_crystallised_but_counted_with_the_rest": {"stacks": "0 of 10", "cells_of_the_glass": "0 of 4"}, "definitions": "The barrier for holes is the channel's valence edge less the insulator's, and that for electrons is the insulator's conduction edge less the channel's. By our own rule, the glass's valence edge passes over one filled level for every 20 anions, which in oxides usually puts it 0.2 to 0.7 eV under the highest, and with nitrogen can put it further. Its conduction edge passes over up to as many empty levels that are spread over fewer than ten atoms.", "run_times": ["r²SCAN and HSE06 on the channel's crystal in our DFT code (4 atoms): 11 s on 16 vCPUs (Intel Xeon).", "melt, quench and vibrations of the glass with PET-MAD, 6 runs (101 atoms): 1,425 to 1,992 s each on 4 vCPUs (AMD EPYC).", "r²SCAN relaxation of the glass in our DFT code, 4 runs (101 atoms): 252 to 942 s each on 16 vCPUs (Intel Xeon).", "levels of the glass in our DFT code, once with HSE06 and twice with dielectric-dependent PBE0, 4 runs (101 atoms): 474 to 612 s each on 16 vCPUs (Intel Xeon).", "r²SCAN relaxation of the glass in our DFT code, with no result, 2 runs: 806 to 1,921 s each on 16 vCPUs (Intel Xeon).", "melt and quench of the insulator on the channel with PET-MAD, 10 runs (283 atoms): 551 to 1,664 s each on 16 vCPUs (AMD EPYC, Intel Xeon).", "r²SCAN relaxation of the stack in our DFT code, 10 runs (373 atoms): 725 to 2,086 s each on 16 vCPUs (Intel Xeon)."]}